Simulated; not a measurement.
{"formula": "Mg3P2", "space_group": "P-3m1", "property": "effective masses", "method": {"name": "r²SCAN without spin–orbit coupling or phonons, as the bare bands' conductivity masses, averaged over each edge's carriers at 300 K", "program": "The DFT code and BoltzTraP2 26.3.1", "known_error": "In our tests against HSE06 with spin–orbit coupling, r²SCAN's mean masses were 8% off for the electrons of 12 semiconductors and 13% off for the holes of nine, which were mostly too light."}, "notes": ["A carrier's mass is the harmonic mean over directions.", "The distance to the next band is the least at one k-point, among the states within 0.1 eV of the edge.", "The remaining notes are on the crystal's structure and ground state.", "The gap in r²SCAN is typically 20 to 30% too narrow, by our tests."], "caution": "The crystal's structure or ground state is in some doubt; see the notes after the results.", "values": {"electron_mass_mₑ": 0.35, "electron_masses_by_direction_mₑ": {"in the ab plane": 0.41, "along c": 0.26}, "electron_density_of_states_mass_mₑ": 0.56, "effective_density_of_conduction_states_at_300_K_per_cm3": 1e+19, "conduction_bottom_at": "K", "distance_to_the_next_conduction_band_eV": 3.02, "hole_mass_mₑ": 0.43, "hole_masses_by_direction_mₑ": {"in the ab plane": 1.6, "along c": 0.17}, "hole_density_of_states_mass_mₑ": 0.77, "effective_density_of_valence_states_at_300_K_per_cm3": 1.7e+19, "valence_top_at": "Γ", "distance_to_the_next_valence_band_eV": 0.42}, "structure": {"cell": {"a": 4.143, "c": 6.539}, "sites": [["Mg", "1a", 0, 0, 0], ["Mg", "2d", "1/3", "2/3", 0.3554], ["P", "2d", "1/3", "2/3", 0.7645]], "relaxed_in": "r²SCAN", "starting_structure": "a calculated one from the Open Quantum Materials Database"}, "ground_state": {"method": "r²SCAN", "program": "dft", "energy_above_hull_meV_per_atom": 38, "magnetic_order": "none"}, "notes_on_the_results": {"notes": ["The remaining notes are on the crystal's structure and ground state.", "The crystal lies 38 meV per atom above another structure of this formula, a measured one (COD 1011360) in space group Ia-3."]}, "run_times": {"this_property": ["r²SCAN single point with band energies, 5 runs (5 atoms, 144 k-points): from 4 s (bands at 80 k-points) to 5 s (bands at 320 k-points) on 4 vCPUs (AMD EPYC), summing to 21 s.", "BoltzTraP2, band interpolation and Boltzmann transport (5 atoms, 2 bands, 545 irreducible k-points): 14 s on 4 vCPUs (AMD EPYC).", "Together these used 2.3 vCPU-minutes."]}}